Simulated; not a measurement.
{"formula": "Cu6Zn3As4S12", "space_group": "R3", "property": "point defect", "of": {"defect": "Zn on As's site", "site": ["As", "9b", 0.1629, 0.1168, 0.9969]}, "method": {"name": "HSE06 supercell at one k-point, with the atoms held where r²SCAN left them after a search in PBEsol, and corrected for its size", "program": "VASP 6.6.1, with our DFT code for the band gap and the permittivities, and pydefect 0.10.1 for the correction", "known_error": "This sort of defect wasn't checked systematically, but donors' levels deeper than 0.1 eV were 0.3 eV from measured ones on average, and anion vacancies' 0.5 eV."}, "notes": ["Charges from +1 to −1 were calculated, in a supercell of 50 atoms whose images lie 9.9 Å apart. There, at one mean-value k-point, away from Γ, VASP relaxed nine defect structures with PBEsol, and then, with r²SCAN, the best at each charge that the defect held. A relaxation stops, often at its first step in the second functional, once it is predicted to gain under 4 meV more in the first or 8 meV in the second, and that gain is counted. One that runs out of steps may have up to 50 meV left. The size correction (after Kumagai and Oba) uses a static permittivity of 12.1 to 12.3 by axis. Of two sites it is on the one that is lowest at a charge of −1, by 0.12 eV in PBEsol. Its other charges were started only there, and on another site its levels may differ.", "Only the nearest neighbours are listed, so longer bonds may be left out.", "The remaining notes are on the crystal's structure and ground state.", "r²SCAN puts Cu's and Ag's filled d levels too high, so such a compound's gap is typically 0.6 to 1.1 eV too narrow, and can close."], "caution": "Some of these results are doubtful; see the notes after them.", "values": {"host_band_gap_eV": 1.64, "stable_charges": [0, -1], "transition_levels": [{"charges": "0/-1", "above_valence_band_eV": null, "below_conduction_band_eV": null}]}, "structure": {"cell": {"a": 13.43, "c": 9.141}, "sites": [["Cu", "9b", 0.037, 0.592, 0], ["Cu", "9b", 0.0526, 0.1674, 0.6776], ["Zn", "9b", 0.1067, 0.3584, 0.9963], ["As", "3a", 0, 0, 0.3121], ["As", "9b", 0.1629, 0.1168, 0.9969], ["S", "9b", 0.0311, 0.5977, 0.7501], ["S", "9b", 0.0453, 0.1694, 0.4274], ["S", "9b", 0.1052, 0.3551, 0.7393], ["S", "9b", 0.1921, 0.1317, 0.7541]], "relaxed_in": "r²SCAN", "starting_structure": "a calculated one from the Materials Cloud three-dimensional crystals database, as copied in the data set Massive Atomic Diversity"}, "ground_state": {"method": "r²SCAN", "program": "our DFT code", "energy_above_hull_meV_per_atom": 32, "magnetic_order": "none"}, "notes_on_the_results": {"notes": ["VASP then ran HSE06 on two of the defect's structures and on the perfect cell, with the atoms held. Those are the states that were stable in r²SCAN or might become so, and the hybrid hasn't tested any other charge. The valence-band top is the perfect cell's highest level, moved by r²SCAN's step from its k-point to the true top, and the gap of 1.6 eV is HSE06's by our DFT code.", "A carrier is widely spread in the hybrid. In so small a cell its exchange with itself and the size correction then make its level too deep, so that isn't settled. In our tests such acceptors came out 0.15 to 0.35 eV deeper than measured.", "As the Fermi level rises through the gap, the defect's charge goes from 0 to −1. (0/−1) isn't settled, and came out 0.16 eV above the valence-band top and 1.48 eV below the conduction-band bottom. No positive state was found to be stable in the gap.", "Counting from the valence-band top, the study from r²SCAN's energies, in the same gap, has (0/−1) shallow, about 0.069 eV from the valence-band top by a hydrogen-like model.", "At a charge of −1, it has 3 S at 2.20 to 2.26 Å, where As had 3 S at 2.25 to 2.36 Å, and lies 0.8 Å off the site. At a charge of 0, with one unpaired electron and 49% of the atoms' spin on three Cu and one S, it has 3 S at 2.20 to 2.25 Å, where As had 3 S at 2.25 to 2.36 Å, and lies 0.8 Å off the site.", "At a charge of 0 a carrier has a wide orbital, which in so small a cell gains up to 0.14 eV too much by exchange with itself, so it may be bound that much less."]}, "run_times": {"this_property": ["Our DFT code, r²SCAN single point (25 atoms, 3×3×3 k-mesh): 21 s on 4 vCPUs (AMD EPYC).", "Our DFT code, HSE06 single point with band energies (25 atoms, 28 k-points, bands at 2 k-points): 4.5 min on 16 vCPUs (AMD EPYC).", "Our DFT code, r²SCAN single point with band energies (25 atoms, 54 k-points, bands at 4 k-points): 17 s on 16 vCPUs (AMD EPYC).", "Our DFT code, r²SCAN DFPT Γ-point phonons, permittivity and Born charges with their ground state (25 atoms, 4×4×4 k-mesh, further k-points of its own for the field's response): 6.5 min on 16 vCPUs (AMD EPYC).", "pydefect, finite-size charge corrections, 9 runs: 2 to 3 s each on 4 vCPUs (AMD EPYC), summing to 20 s.", "Its runs, timed or not, include those on the perfect crystal, and the semilocal search for the defect's structures."]}}